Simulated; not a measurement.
{"formula": "ScSnTaO6", "space_group": "P4_2nm", "property": "surface energy and band edges", "of": {"face": "(1 1 0)", "termination": "3 O, with Sc2Sn2Ta2O6 at 1.32 Å beneath it as cut"}, "method": {"name": "r²SCAN on a slab, with HSE06 for the band edges that are marked so", "program": "dft", "known_error": "In our tests on ten faces, ionisation energies were on average 0.4 eV off in HSE06 and 0.8 in r²SCAN, and up to 1.1 and 1.7 too low (MgO), and seven faces' affinities 0.3 and 0.4 eV off on average, and up to 0.9 and 1.2; the surface energy is untested."}, "notes": ["The band edges are the crystal's own, and leave out the face's states in the gap.", "The cut breaks 3.1 Sc–O (2.09 Å), 3.1 Sn–O (2.06 Å) and 3.1 Ta–O (2.00 Å) bonds per nm², for the two new faces together.", "The slab is bare and stoichiometric. A learned potential (PET-OMat) chose its cut and starting positions, from which r²SCAN relaxed it, with its middle held. A reconstruction may have been missed.", "The values leave out spin–orbit coupling.", "The remaining notes are on the crystal's structure and ground state.", "In a wide-gap oxide of Ti, V, Nb, Ta, Mo or W, the gap in r²SCAN is typically 0 to 15% below the measured edge of absorption, by our tests."], "caution": "Some of these results are doubtful; see the notes after them.", "values": {"surface_energy_J_per_m2": 1.17, "ionisation_energy_eV": 7.81, "electron_affinity_eV": 4.69, "ionisation_energy_hse06_eV": 8.62, "electron_affinity_hse06_eV": 4.39, "gap_at_face_eV": 2.48, "filled_surface_states_above_valence_top_eV": 0.52, "empty_surface_states_below_conduction_bottom_eV": 0.13, "tensile_surface_stress_averaged_over_directions_N_per_m": 0.6, "outer_atoms_move_out_from_slab_middle_A": {"O": {"least": -0.04, "greatest": 0.07}}}, "structure": {"cell": {"a": 4.769, "c": 9.457}, "sites": [["Sc", "2a", 0, 0, 0], ["Sn", "2a", 0, 0, 0.3318], ["Ta", "2a", 0, 0, 0.6678], ["O", "4c", 0.1896, 0.1896, 0.5038], ["O", "4c", 0.1945, 0.1945, 0.8228], ["O", "4c", 0.2036, 0.2036, 0.1693]], "relaxed_in": "r²SCAN", "starting_structure": "a calculated one from the Alexandria database", "slab": {"atoms": 108, "thickness_A": 20.2, "surface_cell": {"a": 6.74, "b": 9.46, "gamma": 90.0}}}, "ground_state": {"method": "r²SCAN", "program": "dft", "energy_above_hull_meV_per_atom": 36, "magnetic_order": "none"}, "notes_on_the_results": {"notes": ["The surface stress isn't converged with thickness: a thinner slab gives 1.5 N/m."]}, "run_times": {"this_property": ["The learned potential PET-OMat, first guess at the structure, which DFT may not use (18 atoms): 10 s on 4 vCPUs (Intel Xeon).", "The learned potential PET-OMat, screening and relaxations of candidate slabs, 4 runs (at most 128 atoms): from 2.4 min (1 face) to 5.9 min (13 faces) on 16 vCPUs (AMD EPYC), summing to 14 min.", "r²SCAN relaxation in a fixed cell, 6 runs (cell with vacuum): from 22 s (54 atoms, 8 k-points, 6 steps) to 94 s (108 atoms, 8 k-points, 7 steps) on 16 vCPUs (AMD EPYC), summing to 5.2 min.", "r²SCAN single point, 13 runs: from 15 s (72 atoms, 3 k-points, cell with vacuum) to 6.0 min (108 atoms, 60 k-points, cell with vacuum) on 16 vCPUs, summing to 17 min.", "r²SCAN single point, 6 runs: from 10 s (18 atoms, 60 k-points) to 39 s (72 atoms, 4 k-points, cell with vacuum) on 4 vCPUs (AMD EPYC), summing to 2.0 min.", "r²SCAN single point with band energies, 3 runs (cell with vacuum): from 84 s (108 atoms, 9 k-points, bands at 14 k-points) to 3.2 min (108 atoms, 10 k-points, bands at 22 k-points) on 16 vCPUs (AMD EPYC), summing to 6.2 min.", "r²SCAN single point with band energies, 2 runs (18 atoms, bands at 1 k-point): 7 s (32 k-points) and 10 s (75 k-points) on 4 vCPUs (AMD EPYC).", "HSE06 single point (18 atoms, 32 k-points): 19 s on 16 vCPUs (AMD EPYC).", "HSE06 single point, 3 runs (cell with vacuum): from 70 s (72 atoms, 4 k-points) to 2.9 min (54 atoms, 6 k-points) on 16 vCPUs, summing to 5.5 min.", "Together these used 13 vCPU-hours.", "These runs were for 4 cuts of its faces together."]}}